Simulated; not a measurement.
{"formula": "Zr2Ti2In3", "space_group": "Cmmm", "property": "electric field gradients and quadrupole couplings", "method": {"name": "r²SCAN", "program": "dft", "known_error": "In our tests on 74 crystals, none a known magnet or with a U, 83 quadrupole couplings lay typically 10% from the measured ones, but small ones can be far off, and in four salts with nearly degenerate d orbitals Fe's Mössbauer splittings were mostly 1.6 to 3 times too large."}, "notes": ["The gradients are for atoms at rest. Vzz is the tensor's principal value of largest size. A coupling is the size of eQVzz/h, for the isotope's tabulated quadrupole moment Q (Stone, IAEA, INDC(NDS)-0833, 2021). A site's number counts its element's sites in the structure's order.", "Spin–orbit coupling is left out, which can move the gradients at and beside In. In our tests it moved some heavy elements' by next to nothing, and Bi's in Bi₂Se₃ by over half.", "The gradients are those of the magnetic state, whose order, uneven filling of the orbitals or slight distortion can give a site a gradient or an asymmetry that the structure's symmetry forbids. Where it makes a site's atoms differ, the largest is given. An NQR line leaves out the hyperfine field of that order, which would split it.", "The remaining notes are on the crystal's structure and ground state.", "r²SCAN can give a metal moments that are too large, or that the real one lacks, and can choose the wrong order."], "caution": "Some of these results are doubtful; see the notes after them.", "values": {"sites": {"Zr": {"Vzz_1e21_V_per_m2": 4.39, "asymmetry": 0.36, "isotope": "91Zr", "quadrupole_coupling_size_MHz": 18.7, "highest_NQR_line_MHz": 5.47}, "Ti": {"Vzz_1e21_V_per_m2": 1.35, "asymmetry": 0.26, "isotope": "49Ti", "quadrupole_coupling_size_MHz": 8.04, "highest_NQR_line_MHz": 1.71}, "In1": {"Vzz_1e21_V_per_m2": -15.8, "asymmetry": 0.32, "Vzz_axis": "along a", "isotope": "115In", "quadrupole_coupling_size_MHz": 295, "highest_NQR_line_MHz": 48.7}, "In2": {"Vzz_1e21_V_per_m2": -10.5, "asymmetry": 0.53, "Vzz_axis": "along a", "isotope": "115In", "quadrupole_coupling_size_MHz": 196, "highest_NQR_line_MHz": 31.9}}}, "structure": {"cell": {"a": 4.595, "b": 20.77, "c": 3.03}, "sites": [["Zr", "4i", 0, 0.0737, 0], ["Ti", "4i", 0, 0.214, 0], ["In", "2c", 0.5, 0, 0.5], ["In", "4j", 0, 0.3445, 0.5]], "relaxed_in": "r²SCAN", "starting_structure": "a calculated one from the Alexandria database"}, "ground_state": {"method": "r²SCAN", "program": "dft", "energy_above_hull_meV_per_atom": 52, "magnetic_order": "antiferromagnetic"}, "notes_on_the_results": {"notes": ["By Löwdin's projections, In1's p orbital along the axis of Vzz holds 0.96 electrons, and the two across it 0.72 each on average; In2's p orbital along the axis of Vzz holds 0.99 electrons, and the two across it 0.80 each on average. These counts move charge from anions to cations, so they compare only between sites with like neighbours, and to about 0.03 electron. In our tests such counts followed large changes of a gradient, but not always those of about 10%.", "At Zr and Ti, a coarser mesh of k-points may change the gradient by up to a quarter, or by 0.04 × 10²¹ V/m² where it is small."]}, "run_times": {"this_property": ["r²SCAN single point with electric field gradients, 2 runs (14 atoms, spin-polarised): 33 s (616 k-points) and 33 s (324 k-points) on 16 vCPUs (AMD EPYC).", "r²SCAN single point (14 atoms, 312 k-points, spin-polarised): 34 s on 16 vCPUs (AMD EPYC).", "Together these used 27 vCPU-minutes."]}}